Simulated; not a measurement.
{"formula": "C36H34N4O4", "space_group": "P-1", "property": "relaxed structure and formation energy", "method": {"name": "r²SCAN+rVV10", "program": "dft", "known_error": "On molecular and organic crystals with hydrogen in our tests, none with a Hubbard U, it put 14 formation energies 0.1 eV per atom below their measured enthalpies, and made volumes 5% too small, on average. Its competing phases and elements may have used any of our builds. Put on one zero, their energies agreed within 0.13 meV per atom in nine of ten, but about one magnetic run in fifty ended in another state."}, "notes": ["The hull is built from a list of measured and predicted phases of these elements, in the same method. Most of those were relaxed by a learned potential and then loosely by DFT, which in a few left the potential's cell as it was.", "The formation energy leaves out zero-point energy, which matters with so much hydrogen, and in our tests those of compounds rich in N–H bonds lay 0.06 to 0.19 eV per atom below their measured enthalpies.", "The cohesive energy is relative to free atoms, and not to free molecules.", "An organic compound can lie far above the hull and still keep, since its bonds change only over high barriers.", "The groups are judged by their atoms' distances, and leave out bonds to metals.", "A label such as C1 counts that element's sites, in the structure's order.", "The formation energy is relative to graphite, H₂ molecules, O₂ molecules and N₂ molecules.", "Our list of phases has no other structure of this formula, so none was compared."], "caution": "Some of these results are doubtful; see the notes after them.", "values": {"formation_energy_eV_per_atom": -0.127, "energy_above_hull_meV_per_atom": 173, "cohesive_energy_eV_per_atom": 5.1, "band_gap_eV": 1.4, "gap_is_direct": false, "least_direct_gap_eV": 1.48, "density_g_per_cm3": 1.4, "volume_Å3_per_atom": 8.95, "magnetic_order": "none", "covalent_groups_of_non_metals_per_formula_unit": {"C36H34N4O4": 1}, "dimensions_of_bonding": 0, "is_polar": false, "nearest_neighbours_Å": {"H–N": 1.01, "C–H": 1.08, "C–O": 1.23, "C–C": 1.38, "C–N": 1.38}, "neighbours": {"C1": "3 H at 1.09 Å and 1 C at 1.50 Å", "C2": "3 C (1 at 1.39, 1 at 1.42 and 1 at 1.47 Å)", "C3": "2 H at 1.09 Å (109° apart), 1 O at 1.45 Å and 1 C at 1.50 Å (O–C–C 108°)", "C4, C7, C8, C10, C12, C14, C15, C16, C17 and C18": "1 H at 1.08 to 1.09 Å and 2 C at 1.38 to 1.40 Å (C–C–C 119 to 123°)", "C5": "2 O at 1.23 and 1.34 Å and 1 C at 1.47 Å", "C6, C9, C11 and C13": "1 N at 1.38 to 1.40 Å and 2 C at 1.39 to 1.42 Å", "H1, H2, H3, H4, H5, H6, H7, H8, H11, H12, H13, H14, H15, H16 and H17": "1 C at 1.08 to 1.09 Å", "H9": "1 N at 1.01 Å, facing 1 O at 1.90 Å (N–H···O 133°)", "H10": "1 N at 1.01 Å, facing 1 O at 2.04 Å (N–H···O 152°)", "O1": "2 C at 1.34 and 1.45 Å (116° apart)", "O2": "1 C at 1.23 Å", "N1 and N2": "1 H at 1.01 Å and 2 C at 1.38 to 1.40 Å (C–N–C 125 to 127°)"}, "lowest_mixture_of_other_formulas": [{"formula": "C", "share_of_atoms": 0.417}, {"formula": "NH3·H2O", "space_group": "Pbca", "share_of_atoms": 0.359, "formation_energy_eV_per_atom": -0.675}, {"formula": "CH4", "space_group": "I-43m", "share_of_atoms": 0.224, "formation_energy_eV_per_atom": -0.258, "structure_is_from": "the Materials Project"}], "energy_above_that_mixture_meV_per_atom": 173}, "structure": {"cell": {"a": 7.586, "b": 10.197, "c": 11.086, "alpha": 62.38, "beta": 87.94, "gamma": 68.61}, "sites": [["C", "2i", 0.0266, 0.4532, 0.1817], ["C", "2i", 0.0469, 0.0328, 0.1011], ["C", "2i", 0.0623, 0.2774, 0.2586], ["C", "2i", 0.078, 0.8451, 0.0204], ["C", "2i", 0.0878, 0.0724, 0.2059], ["C", "2i", 0.1297, 0.8723, 0.1234], ["C", "2i", 0.1743, 0.1384, 0.6214], ["C", "2i", 0.1853, 0.2306, 0.679], ["C", "2i", 0.3063, 0.9786, 0.6732], ["C", "2i", 0.3277, 0.1672, 0.7895], ["C", "2i", 0.3603, 0.5917, 0.2738], ["C", "2i", 0.3798, 0.4675, 0.4071], ["C", "2i", 0.4119, 0.7311, 0.6518], ["C", "2i", 0.43, 0.607, 0.7852], ["C", "2i", 0.4587, 0.5521, 0.1781], ["C", "2i", 0.4485, 0.9146, 0.7853], ["C", "2i", 0.4584, 0.0087, 0.8415], ["C", "2i", 0.4921, 0.3088, 0.444], ["H", "2i", 0.0493, 0.4915, 0.2548], ["H", "2i", 0.0392, 0.7478, 0.6703], ["H", "2i", 0.0611, 0.188, 0.5369], ["H", "2i", 0.1264, 0.475, 0.1087], ["H", "2i", 0.0803, 0.3534, 0.6371], ["H", "2i", 0.1194, 0.4732, 0.8748], ["H", "2i", 0.1342, 0.7242, 0.035], ["H", "2i", 0.2081, 0.2038, 0.316], ["H", "2i", 0.2463, 0.7769, 0.3212], ["H", "2i", 0.2316, 0.957, 0.5095], ["H", "2i", 0.305, 0.4961, 0.4825], ["H", "2i", 0.3373, 0.2403, 0.8333], ["H", "2i", 0.3509, 0.6355, 0.8593], ["H", "2i", 0.4276, 0.0424, 0.0738], ["H", "2i", 0.4519, 0.647, 0.0758], ["H", "2i", 0.4468, 0.208, 0.1732], ["H", "2i", 0.4965, 0.786, 0.4527], ["O", "2i", 0.0365, 0.2305, 0.1577], ["O", "2i", 0.1612, 0.9736, 0.3261], ["N", "2i", 0.2509, 0.7496, 0.2438], ["N", "2i", 0.2918, 0.8918, 0.6105]], "relaxed_in": "r²SCAN+rVV10", "before_relaxation": {"source": "a measured one from the Crystallography Open Database", "space_group": "P-1", "cell": {"a": 8.03, "b": 10.214, "c": 11.152, "alpha": 63.07, "beta": 89.36, "gamma": 68.94}, "sites": [["C", "2i", 0.0104, 0.4524, 0.1871], ["C", "2i", 0.0444, 0.0326, 0.1015], ["C", "2i", 0.054, 0.2771, 0.2623], ["C", "2i", 0.0759, 0.8469, 0.0189], ["C", "2i", 0.0836, 0.072, 0.2076], ["C", "2i", 0.1248, 0.874, 0.1224], ["C", "2i", 0.1849, 0.1256, 0.6298], ["C", "2i", 0.1964, 0.2195, 0.6845], ["C", "2i", 0.3156, 0.97, 0.6787], ["C", "2i", 0.3377, 0.1622, 0.7877], ["C", "2i", 0.3521, 0.5944, 0.2709], ["C", "2i", 0.3754, 0.4694, 0.4015], ["C", "2i", 0.4197, 0.7223, 0.6573], ["C", "2i", 0.4415, 0.5974, 0.7878], ["C", "2i", 0.4466, 0.559, 0.1766], ["C", "2i", 0.4572, 0.9121, 0.7835], ["C", "2i", 0.4674, 0.0086, 0.8368], ["C", "2i", 0.487, 0.3134, 0.4368], ["H", "2i", 0.021, 0.489, 0.252], ["H", "2i", 0.031, 0.7506, 0.6733], ["H", "2i", 0.079, 0.1661, 0.5576], ["H", "2i", 0.094, 0.479, 0.112], ["H", "2i", 0.096, 0.3351, 0.6449], ["H", "2i", 0.12, 0.487, 0.862], ["H", "2i", 0.1258, 0.7401, 0.0309], ["H", "2i", 0.178, 0.2135, 0.3122], ["H", "2i", 0.244, 0.7705, 0.315], ["H", "2i", 0.247, 0.9391, 0.5262], ["H", "2i", 0.3093, 0.4935, 0.4706], ["H", "2i", 0.347, 0.232, 0.827], ["H", "2i", 0.371, 0.6229, 0.8569], ["H", "2i", 0.427, 0.0401, 0.0899], ["H", "2i", 0.435, 0.6472, 0.0838], ["H", "2i", 0.452, 0.1963, 0.1793], ["H", "2i", 0.499, 0.7729, 0.4697], ["O", "2i", 0.0294, 0.2293, 0.1611], ["O", "2i", 0.1566, 0.9746, 0.3255], ["N", "2i", 0.2429, 0.7511, 0.2427], ["N", "2i", 0.2977, 0.8805, 0.6185]]}}, "measured": ["Measured at 277 K: a = 8.030 Å, b = 10.214 Å, c = 11.152 Å, α = 63.07°, β = 89.36° and γ = 68.94° (Journal of Organic Chemistry, 2010; COD 4025789). The relaxed volume is 6.7% smaller. In the measured cell, the relaxed fractional coordinates put every atom but H within 0.15 Å of its measured place, and every H within 0.26 Å. A measured place of H is often rough, above all where it was found with X-rays, which hardly see H and put it too near the atom that it is bonded to."], "notes_on_the_results": {"notes": ["DFT reaches this structure both by itself and after a learned potential has taken the relaxation's first steps. No distortion of lower symmetry was looked for, except any that an order of spins or orbitals brings, so the crystal may be unstable against one.", "Its volume ends 7% smaller than in the measured structure from which it began. The calculation leaves out thermal and zero-point expansion.", "The strongest bonds, judged by their lengths, form separate C₃₆H₃₄O₄N₄ groups, and the shortest contact between those is H–O at 2.04 Å. Between atoms other than H it is O–N at 2.97 Å.", "No moments survive from a start with parallel spins.", "The band gap is indirect, from the zone-boundary point k = (0.5, 0.5, 0.5) to the zone-boundary point k = (0, 0.5, 0.5). The least direct gap lies at the zone-boundary point k = (0.5, 0.5, 0.5). Here k is in the reciprocal axes of the conventional cell.", "In our tests on crystals of molecules, so narrow a gap in r²SCAN+rVV10 was typically 25 to 40% narrower than HSE06's, which may itself be too narrow."]}, "run_times": {"relaxation_and_ground_state": ["The learned potential PET-MAD, first guess at the structure, which DFT may not use (78 atoms): 33 s on 4 vCPUs (Intel Xeon).", "r²SCAN+rVV10 single point, 2 runs (78 atoms, spin-polarised): 18 s (18 k-points) and 19 s (12 k-points) on 16 vCPUs (AMD EPYC).", "r²SCAN+rVV10 relaxation, 5 runs (78 atoms): from 13 s (18 k-points, 2 steps) to 39 s (12 k-points, 14 steps) on 16 vCPUs (AMD EPYC), summing to 2.2 min.", "r²SCAN+rVV10 single point with band energies, 3 runs (78 atoms, 18 k-points): from 14 s (bands at 15 k-points) to 70 s (bands at 64 k-points) on 16 vCPUs, summing to 1.9 min.", "Together these used 76 vCPU-minutes."]}}